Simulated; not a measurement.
{"formula": "MgGeB2O6", "space_group": "C2/c", "property": "spin–orbit splittings at the band edges", "method": {"name": "r²SCAN with spin–orbit coupling", "program": "dft", "known_error": "In our tests on 11 semiconductors with no atom heavier than tellurium, r²SCAN's split-off energies were typically 5% under the measured ones (in Carrier and Wei, arXiv:cond-mat/0403409), while its gaps are usually too narrow, and its spin splittings have had only one test against measurement (Sakano et al., arXiv:1205.3005)."}, "notes": ["The bands, and so the gap, were made self-consistent with spin–orbit coupling, with no atom moved.", "The crystal has an inversion, which with time reversal keeps every level twofold, so no band's spins are split.", "Coordinates of k are in the reciprocal axes of the conventional cell.", "The remaining notes are on the crystal's structure and ground state.", "The gap in r²SCAN is typically 20 to 30% too narrow, by our tests."], "caution": "The crystal's structure or ground state is in some doubt; see the notes after the results.", "values": {"r²SCAN_gap_without_the_coupling_eV": 4.42, "r²SCAN_gap_with_the_coupling_eV": 4.42, "valence_top_at": "zone-boundary point k = (1, 0, 0)", "conduction_bottom_at": "Γ", "valence_spin_splitting_meV": 0, "valence_spin_splitting_coefficient_α_eV_Å": 0, "conduction_spin_splitting_meV": 0, "conduction_spin_splitting_coefficient_α_eV_Å": 0}, "structure": {"cell": {"a": 9.247, "b": 8.187, "c": 5, "beta": 113.12}, "sites": [["Mg", "4e", 0, 0.1002, 0.25], ["Ge", "4e", 0, 0.7203, 0.25], ["B", "8f", 0.2068, 0.4199, 0.1703], ["O", "8f", 0.1107, 0.2769, 0.136], ["O", "8f", 0.1243, 0.1026, 0.6854], ["O", "8f", 0.1588, 0.4535, 0.8357]], "relaxed_in": "r²SCAN", "starting_structure": "a calculated one from the Alexandria database"}, "ground_state": {"method": "r²SCAN", "program": "dft", "energy_above_hull_meV_per_atom": 88, "magnetic_order": "none"}, "notes_on_the_results": {"notes": ["Without the coupling, neither edge is a threefold level that lies clear of the other bands, so no split-off energy is given.", "The remaining notes are on the crystal's structure and ground state.", "The crystal lies 88 meV per atom above another structure of this formula, one from Alexandria in space group R-3."]}, "run_times": {"this_property": ["r²SCAN+SOC single point with band energies (20 atoms, 60 k-points, with a search for the band edges over many further k-points): 16 s on 16 vCPUs (AMD EPYC)."]}}